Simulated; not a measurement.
{"formula": "AuSbF6", "space_group": "Fm-3m", "property": "large polarons", "method": {"name": "r²SCAN, by Fröhlich's model and Feynman's solution of it, from the band masses, the Born charges and the vibrations at Γ", "program": "dft", "known_error": "In our tests on six simple semiconductors and halides, the electrons' coupling lay within 20% of the value that follows from measurements in five (listed by Devreese, arXiv:cond-mat/0004497) and was half of it in CuCl (whose measured phonon we took from memory), and holes, edges of d or f bands and compounds of Pb, Bi or Po weren't tested."}, "notes": ["Spin–orbit coupling is left out. Where an edge is made of the levels of Au or Sb, other than s levels, it can change that carrier's mass severalfold, and the other values change with the mass.", "Masses are in electron masses, at the polar phonons' energy from each band edge, and α is the Fröhlich coupling. The model leaves out short-range forces, which can trap a carrier whatever its α.", "The remaining notes are on the crystal's structure and ground state.", "With spin–orbit coupling a gap in r²SCAN is usually too narrow, so it needn't be nearer the real one than the gap without."], "caution": "Some of these results are doubtful; see the notes after them.", "values": {"electron_frohlich_coupling": null, "electron_polaron_binding_meV": null, "electron_polaron_mass_m_e": null, "hole_frohlich_coupling": null, "hole_polaron_binding_meV": null, "hole_polaron_mass_m_e": null, "mean_longitudinal_polar_phonon_meV": null}, "structure": {"cell": {"a": 8.735}, "sites": [["Au", "4a", 0, 0, 0], ["Sb", "4b", 0.5, 0.5, 0.5], ["F", "24e", 0.2821, 0, 0]], "relaxed_in": "r²SCAN", "starting_structure": "a calculated one from the Alexandria database"}, "ground_state": {"method": "r²SCAN", "program": "dft", "energy_above_hull_meV_per_atom": 83, "magnetic_order": "none"}, "notes_on_the_results": {"notes": ["A vibration at Γ is imaginary, at 36i cm⁻¹, so the crystal would distort. That vibration's kinetic energy is 100% F.", "ε∞ is 2.47. What follows is for the undistorted crystal, and leaves out any vibration that stays imaginary with the long wave's own field. By the others, 1/ε∞ − 1/ε₀, as a mean over directions, is 0.187. The longitudinal polar modes that screen most lie between 12 and 80 meV. One mean stands for them only roughly. Of all this, only ε∞ counts as a value.", "Electrons, at Γ: the conductivity mass is 0.51, and α uses ⟨√m⟩² = 0.51. Summed over the polar modes, α is 3.34, and with a mean phonon of 25 meV the length √(ħ/2mω) is 17.3 Å. The polaron is bound by 88.2 meV, and its mass is 1.0. None of these numbers for the electrons counts as a value, since the crystal would distort.", "Holes, at X: the conductivity mass is 2.8, and α uses ⟨√m⟩² = 3.4. Summed over the polar modes, α is 8.70, and with a mean phonon of 25 meV the length √(ħ/2mω) is 6.6 Å. The polaron is bound by 275 meV, and its mass is 780. With the band's anisotropy, the coupling is taken to add to the polaron's mass as α = 12.01 would in a round band. By direction and band, the masses run from about 1.7 to 20 or more, so one mass stands for them only roughly. The polaron's binding and mass are unsure, since so strongly coupled a carrier may well trap itself and hop, which a large polaron's model doesn't describe. At 0.72 Å⁻¹ from this edge the band is still within 0.01 eV of it, where even the heaviest fitted mass would put it 0.10 eV away. So the band is flatter along that way than the model takes it to be, or has another valley there, and these carriers' values are rough. None of these numbers for the holes counts as a value, since the crystal would distort.", "With so narrow a calculated gap, ε∞ and a light band's mass can be far off, and the polarons' values with them.", "The remaining notes are on the crystal's structure and ground state.", "In our tests on compounds of Rh, Ir, Pd, Pt or Au with oxygen or a halogen, so narrow a gap in r²SCAN was typically 45 to 65% narrower than HSE06's, which may itself be too wide."]}, "run_times": {"this_property": ["r²SCAN DFPT Γ-point phonons, permittivity and Born charges with their ground state (8 atoms, 6×6×6 k-mesh, further k-points of its own for the field's response): 27 s on 16 vCPUs (AMD EPYC).", "r²SCAN single point with band energies, 2 runs (8 atoms, 5×5×5 k-mesh): 11 s (bands at 49 k-points) and 12 s (bands at 56 k-points) on 4 vCPUs (AMD EPYC).", "Together these used 8.7 vCPU-minutes."]}}